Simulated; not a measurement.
{"formula": "Ca12Zn6Ga", "space_group": "Im-3", "property": "Bader charges", "method": {"name": "r²SCAN, with Bader's analysis of the density", "program": "our DFT code", "known_error": "In our tests on over 100 crystals, our DFT code's and VASP's mean charges of an element differed by 0.01 e in the median, and by about 0.3 e at most, in perchlorates, where our DFT code's match a calculation with all the electrons."}, "notes": ["A Bader charge is not an oxidation state: in a salt it's usually smaller, and in an alloy it also counts how the atoms share the space.", "Our own script averages the atoms' charges, and gives any maximum of the density on a bond between two like atoms of a non-metal or metalloid to those atoms.", "Electrons between the atoms, as in an electride, count as an atom's unless the density has a maximum there."], "values": {"mean_charges_e": {"Ca": 1.21, "Zn": -1.9, "Ga": -3.12}, "mean_basin_volumes_Å3": {"Ca": 18.8, "Zn": 45.1, "Ga": 67.1}}, "structure": {"cell": {"a": 10.405}, "sites": [["Ca", "24g", 0, 0.1831, 0.2889], ["Zn", "12e", 0.1215, 0, 0.5], ["Ga", "2a", 0, 0, 0]], "relaxed_in": "r²SCAN", "starting_structure": "a calculated one from the Alexandria database"}, "ground_state": {"method": "r²SCAN", "program": "our DFT code", "energy_above_hull_meV_per_atom": 39, "magnetic_order": "none"}, "run_times": {"this_property": ["Our DFT code, r²SCAN single point with Bader charges (19 atoms, 6×6×6 k-mesh): 25 s on 16 vCPUs (Intel Xeon)."]}}